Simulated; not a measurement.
{"material": "amorphous SiO₂/largely crystalline HfO₂ with an oxide layer of 75% Ho and 25% Ti", "family": "dipole layers between amorphous silica and largely crystalline hafnia", "design": {"dopant": "Ti", "codopant": "Ho", "share": 75}, "added_cations_1e14_per_cm2": {"Ho": 5.44, "Ti": 1.81}, "method": "Learned potentials made this structure. NEP89 quenched the two films, and PET-MAD relaxed them, and then, with every mass set to 25 u, melted the middle of the stack at 5000 K, held it at 3200 K for 4.5 ps, cooled it to 1400 K in 9 ps and then to 100 K, and relaxed it. r²SCAN in our DFT code at 500 eV (PAW, Γ point, dipole correction) then relaxed it for up to 12 steps, towards 0.12 eV/Å. Atoms tagged 0 stayed where the potentials put them, and those tagged 2 moved as one body. The undoped stacks' and crystalline oxides' values were calculated beforehand in our DFT code, with the same PAW files. A threshold shift is the vacuum step of a blank, which is the same stack with a layer of HfO₂, less this stack's. The learned potential is poor for open 4f shells, so it melted Y in place of Ho, and only the DFT relaxation tells the two apart. There Ho is trivalent, with its 4f electrons held in the core, so their levels are left out of the gap.", "check_against_measurements": "This method missed its check: for six elements, differences between mean shifts were 0.32 V off, where 0.25 was allowed and predicting no change gives 0.44. That supports a large change's direction, and not its size. The other quantities are unchecked. No measured shift was compared for Ho. Measured with Ti alone, in other stacks: about +0.25 V for 1 nm of its oxide (Maeng et al., Applied Physics Letters 96, 082905, 2010).", "limits": "There is no silicon channel, gate metal or fixed charge, and the layer was put at the interface by hand. The potentials have no explicit long-range electrostatics. PET-MAD's energies favour large dipoles more than r²SCAN's do, so it probably exaggerates differences between layers. The slab's free faces can set its gap. The melt's height is fixed by an assumed volume for each oxide, which the added thickness mostly repeats.", "note": "This is one small glass. Its step scatters from glass to glass by 0.6 to 1.2 V, depending on the layer, so only the mean of many is a prediction. A state's shares are as our DFT code divides it among the atoms, and another division would give other shares.", "caution": "Some of these results are doubtful; see the notes after them.", "zero_of_the_shifts": "The blank only adds HfO₂ to HfO₂, which should shift nothing, yet its vacuum step lies 0.26 ± 0.05 V from that of the stack with no layer, for an unknown cause. So the zero of these shifts is unsure by about that much, and those from the blank were mostly more negative than the measured ones. This layer's mean shift is negative from the blank and positive from the stack with no layer, so the calculation doesn't show which way it moves a threshold.", "threshold_shift_of_all_cells_V": {"mean": -0.199, "standard_error": 0.074, "cells": 127, "mean_from_the_stack_with_no_layer": 0.061}, "r2SCAN": {"vacuum_step_hafnia_less_silica_eV": -1.791, "slab_gap_eV": 3.717, "highest_filled_state_shares": {"O": 0.94, "Si": 0.02, "Hf": 0.0, "Ho": 0.04, "Ti": 0.0}, "lowest_empty_state_shares": {"O": 0.22, "Si": 0.01, "Hf": 0.01, "Ho": 0.03, "Ti": 0.73}, "threshold_shift_V": 0.266, "largest_force_left_eV_per_angstrom": 0.462, "dopants": {"Ho": {"effective_coordination_number": 4.77, "oxygen_bond_angstrom": 2.213, "share_of_its_oxygens_on_Si": 0.52, "share_of_its_oxygens_on_Hf": 0.4}, "Ti": {"effective_coordination_number": 4.05, "oxygen_bond_angstrom": 1.839, "share_of_its_oxygens_on_Si": 0.5, "share_of_its_oxygens_on_Hf": 0.12}}, "Si_O_Si_bridges": 41, "oxygens_on_one_Si": 15, "O_O_bonds": 0}, "structure_from_the_learned_potentials": {"cell_angstrom": [10.5, 10.5, 29.0], "elements": "O Si Si O O O Si O O O O Si O Si Si O Si Si O O O Si Si O O O O O O O O O Si O O O Si Si O O O Si O O O O Si O Si O Si O O O O Si O O Si Si O O Si Si O O Si O Si O O O Hf O O Hf O O Hf O O O Hf Hf Hf O O Hf O O Hf O O Hf O O O Hf O O O O O O Hf Hf O O O O O O O O O O O Hf Hf O O O O O O Hf Hf O O Hf O O Hf Hf Hf O O O O Hf O Hf Hf Hf O O O O O Ho Ti O O O Ti Ho Ho Ho O Ho O O Ho O O", "tags": "110111100111101011111011101101111001010000000011000001100111110010010000122122112221122122111222111111122111211212221221112122122211222221111221111111111111111111111", "positions_angstrom": [[10.1, 1.111, 10.206], [2.091, 8.329, 9.253], [0.545, 3.571, 8.746], [0.68, 2.305, 12.296], [10.48, 4.56, 9.87], [6.399, 3.597, 12.466], [5.091, 3.66, 13.418], [4.433, 6.752, 5.159], [5.133, 9.379, 5.655], [6.979, 8.424, 12.438], [4.829, 5.492, 9.381], [9.63, 5.615, 10.711], [0.732, 8.642, 13.158], [8.955, 9.348, 6.795], [5.661, 2.759, 16.265], [5.259, 4.156, 5.215], [1.131, 7.634, 11.961], [7.052, 8.266, 14.111], [2.532, 6.89, 12.42], [4.75, 0.917, 10.224], [8.632, 4.806, 11.692], [8.358, 6.497, 8.049], [3.588, 10.382, 10.782], [6.325, 6.035, 11.472], [1.5, 2.579, 9.575], [4.256, 7.725, 7.596], [8.875, 6.542, 9.587], [0.02, 6.483, 11.723], [6.817, 6.023, 7.972], [4.36, 2.252, 13.424], [9.987, 0.354, 14.897], [8.592, 7.998, 14.488], [5.978, 0.279, 9.336], [9.848, 2.943, 7.771], [9.446, 10.3, 8.009], [4.173, 9.614, 12.115], [4.066, 5.213, 5.593], [0.979, 1.684, 10.869], [5.896, 3.523, 7.625], [5.955, 1.586, 5.7], [10.474, 4.151, 5.482], [6.244, 3.152, 6.079], [1.408, 8.662, 7.832], [2.59, 8.597, 5.592], [10.284, 9.016, 5.87], [8.441, 7.936, 7.369], [7.054, 4.637, 11.406], [8.746, 9.483, 10.536], [6.064, 0.06, 6.313], [7.864, 3.404, 5.892], [1.165, 8.214, 6.299], [2.559, 4.74, 5.145], [1.379, 4.453, 7.648], [7.479, 0.945, 9.305], [2.204, 0.621, 11.097], [1.242, 4.994, 6.097], [0.971, 6.608, 6.128], [2.586, 6.762, 9.254], [7.33, 9.554, 11.312], [8.972, 0.244, 9.498], [6.225, 9.321, 10.088], [6.953, 4.047, 9.883], [9.262, 3.897, 6.557], [3.867, 6.323, 8.386], [3.342, 9.298, 9.592], [5.434, 0.229, 7.813], [4.122, 8.143, 5.998], [1.149, 8.442, 10.548], [6.134, 4.733, 8.686], [9.126, 5.378, 7.199], [7.634, 10.082, 6.156], [3.843, 5.244, 7.192], [3.586, 2.237, 18.378], [5.501, 7.744, 22.038], [5.5, 10.467, 21.845], [0.225, 2.356, 18.351], [9.0, 7.744, 22.037], [7.252, 5.258, 23.8], [7.026, 7.706, 18.395], [5.466, 1.29, 18.492], [9.003, 10.467, 21.845], [0.25, 2.817, 23.85], [9.0, 3.965, 23.426], [9.13, 4.993, 19.613], [7.34, 2.313, 18.508], [3.749, 5.258, 23.8], [8.998, 2.493, 22.037], [0.265, 7.714, 18.316], [3.75, 8.066, 23.852], [7.25, 2.816, 23.855], [8.949, 10.152, 19.749], [0.203, 1.084, 20.135], [8.974, 0.916, 18.091], [9.002, 9.214, 23.428], [0.251, 8.066, 23.851], [0.251, 0.008, 23.802], [7.37, 1.139, 20.192], [1.993, 4.98, 19.733], [7.342, 6.354, 19.931], [0.184, 9.062, 19.885], [7.158, 3.828, 19.893], [7.146, 9.155, 19.969], [8.824, 8.725, 18.133], [0.249, 5.258, 23.8], [2.001, 3.964, 23.426], [3.654, 7.693, 18.708], [3.715, 9.088, 20.148], [6.957, 1.78, 16.322], [7.25, 0.007, 23.802], [3.879, 3.818, 19.701], [4.164, 2.179, 16.389], [9.002, 5.218, 21.842], [3.7, 6.342, 20.241], [2.001, 10.467, 21.845], [5.501, 5.218, 21.844], [5.501, 2.493, 22.039], [5.316, 8.859, 18.181], [5.501, 3.964, 23.427], [7.25, 6.629, 22.326], [0.276, 6.364, 20.19], [1.938, 1.068, 18.176], [0.301, 3.798, 19.906], [2.001, 2.492, 22.037], [7.108, 7.121, 16.559], [3.75, 2.817, 23.852], [3.75, 1.378, 22.328], [5.529, 4.955, 19.711], [7.251, 8.066, 23.854], [2.0, 5.218, 21.843], [2.001, 9.214, 23.427], [1.993, 3.648, 18.091], [3.616, 1.103, 20.173], [0.25, 6.628, 22.325], [5.501, 9.214, 23.428], [0.249, 1.378, 22.327], [2.0, 7.744, 22.035], [3.75, 0.008, 23.803], [0.26, 2.83, 16.353], [0.71, 6.294, 14.626], [1.922, 10.236, 19.748], [0.232, 8.365, 16.356], [7.25, 1.378, 22.328], [3.75, 6.629, 22.326], [5.427, 10.254, 19.778], [5.892, 3.784, 17.561], [3.26, 6.001, 15.562], [5.731, 3.832, 14.983], [7.068, 0.448, 12.05], [1.848, 3.991, 14.476], [8.484, 10.314, 16.11], [10.435, 7.927, 14.667], [5.788, 7.236, 14.209], [9.805, 5.933, 17.89], [2.015, 6.313, 18.175], [2.517, 5.547, 13.999], [5.46, 0.436, 13.347], [5.488, 5.9, 15.99], [4.815, 7.2, 12.171], [4.23, 5.018, 13.163], [0.845, 1.917, 14.401], [8.976, 3.472, 18.244], [5.201, 6.298, 18.196], [1.026, 4.911, 16.455], [6.666, 9.699, 14.79], [2.073, 8.834, 18.233]]}, "structure_after_r2SCAN": {"cell_angstrom": [10.5, 10.5, 29.0], "elements": "O Si Si O O O Si O O O O Si O Si Si O Si Si O O O Si Si O O O O O O O O O Si O O O Si Si O O O Si O O O O Si O Si O Si O O O O Si O O Si Si O O Si Si O O Si O Si O O O Hf O O Hf O O Hf O O O Hf Hf Hf O O Hf O O Hf O O Hf O O O Hf O O O O O O Hf Hf O O O O O O O O O O O Hf Hf O O O O O O Hf Hf O O Hf O O Hf Hf Hf O O O O Hf O Hf Hf Hf O O O O O Ho Ti O O O Ti Ho Ho Ho O Ho O O Ho O O", "tags": "110111100111101011111011101101111001010000000011000001100111110010010000122122112221122122111222111111122111211212221221112122122211222221111221111111111111111111111", "positions_angstrom": [[10.049, 1.111, 10.188], [2.079, 8.329, 9.248], [0.545, 3.571, 8.746], [0.628, 2.41, 12.19], [10.452, 4.515, 9.904], [6.249, 3.866, 12.454], [4.877, 3.879, 13.296], [4.433, 6.752, 5.159], [5.133, 9.379, 5.655], [6.736, 8.682, 12.618], [4.817, 5.473, 9.371], [9.631, 5.625, 10.711], [0.348, 8.89, 12.921], [8.955, 9.348, 6.795], [5.182, 3.167, 16.136], [5.259, 4.156, 5.215], [0.962, 7.823, 11.877], [6.782, 8.345, 14.381], [2.418, 7.288, 12.444], [4.675, 0.981, 10.15], [8.577, 4.934, 11.726], [8.358, 6.497, 8.049], [3.549, 10.465, 10.792], [6.304, 6.279, 11.425], [1.497, 2.546, 9.522], [4.256, 7.725, 7.596], [8.907, 6.551, 9.574], [0.079, 6.475, 11.702], [6.817, 6.023, 7.972], [4.296, 2.404, 13.402], [9.723, 0.66, 14.67], [8.356, 7.874, 14.326], [5.939, 0.307, 9.341], [9.848, 2.943, 7.771], [9.446, 10.3, 8.009], [4.144, 9.818, 12.17], [4.066, 5.213, 5.593], [0.931, 1.696, 10.813], [5.896, 3.523, 7.625], [5.955, 1.586, 5.7], [10.474, 4.151, 5.482], [6.244, 3.152, 6.079], [1.408, 8.662, 7.832], [2.59, 8.597, 5.592], [10.284, 9.016, 5.87], [8.441, 7.936, 7.369], [6.991, 4.855, 11.403], [8.645, 9.514, 10.6], [6.064, 0.06, 6.313], [7.864, 3.404, 5.892], [1.165, 8.214, 6.299], [2.559, 4.74, 5.145], [1.379, 4.453, 7.648], [7.448, 0.944, 9.283], [2.124, 0.621, 11.068], [1.242, 4.994, 6.097], [0.971, 6.608, 6.128], [2.592, 6.769, 9.269], [7.241, 9.656, 11.41], [8.924, 0.221, 9.5], [6.142, 9.384, 10.173], [6.951, 4.14, 9.925], [9.262, 3.897, 6.557], [3.867, 6.323, 8.386], [3.343, 9.236, 9.722], [5.434, 0.229, 7.813], [4.122, 8.143, 5.998], [0.991, 8.502, 10.411], [6.134, 4.733, 8.686], [9.126, 5.378, 7.199], [7.634, 10.082, 6.156], [3.843, 5.244, 7.192], [3.079, 2.688, 18.229], [5.001, 8.183, 21.843], [5.0, 10.907, 21.65], [-0.258, 2.804, 18.182], [8.5, 8.183, 21.842], [6.752, 5.697, 23.605], [6.516, 8.18, 18.167], [4.957, 1.76, 18.354], [8.503, 10.906, 21.65], [-0.25, 3.256, 23.655], [8.5, 4.404, 23.232], [8.641, 5.421, 19.412], [6.868, 2.714, 18.312], [3.249, 5.698, 23.605], [8.498, 2.932, 21.842], [-0.209, 8.13, 18.129], [3.25, 8.506, 23.657], [6.75, 3.255, 23.66], [8.461, 10.565, 19.588], [-0.293, 1.515, 19.958], [8.532, 1.314, 17.915], [8.502, 9.653, 23.233], [-0.249, 8.505, 23.656], [-0.249, 0.448, 23.607], [6.89, 1.544, 19.997], [1.511, 5.434, 19.546], [6.862, 6.799, 19.7], [-0.292, 9.487, 19.704], [6.681, 4.243, 19.731], [6.626, 9.566, 19.747], [8.351, 9.108, 18.022], [-0.251, 5.698, 23.605], [1.501, 4.403, 23.231], [3.174, 8.136, 18.496], [3.215, 9.519, 19.938], [6.449, 2.17, 16.228], [6.75, 0.446, 23.607], [3.405, 4.281, 19.513], [3.65, 2.703, 16.265], [8.502, 5.657, 21.647], [3.211, 6.796, 20.028], [1.501, 10.906, 21.65], [5.001, 5.657, 21.649], [5.001, 2.932, 21.844], [4.808, 9.327, 17.962], [5.001, 4.404, 23.232], [6.75, 7.068, 22.131], [-0.214, 6.81, 19.985], [1.442, 1.494, 18.0], [-0.19, 4.242, 19.742], [1.501, 2.932, 21.842], [6.651, 7.738, 16.212], [3.25, 3.256, 23.658], [3.25, 1.817, 22.133], [5.081, 5.379, 19.514], [6.751, 8.505, 23.659], [1.5, 5.657, 21.648], [1.501, 9.653, 23.232], [1.494, 4.08, 17.95], [3.109, 1.537, 19.998], [-0.25, 7.067, 22.13], [5.001, 9.654, 23.233], [-0.251, 1.817, 22.132], [1.5, 8.184, 21.84], [3.25, 0.447, 23.608], [-0.196, 3.254, 16.187], [0.588, 6.811, 14.636], [1.425, 10.661, 19.557], [-0.397, 8.92, 16.211], [6.75, 1.818, 22.133], [3.25, 7.068, 22.131], [4.918, 10.692, 19.581], [5.448, 4.24, 17.413], [2.982, 6.157, 15.493], [5.395, 4.216, 14.87], [7.022, 0.632, 12.017], [1.392, 4.398, 14.274], [8.374, 10.546, 16.051], [10.11, 8.285, 14.495], [5.394, 7.449, 14.132], [9.363, 6.323, 17.682], [1.545, 6.743, 17.955], [2.319, 5.837, 13.853], [5.458, 0.601, 13.355], [5.106, 6.186, 15.887], [4.752, 7.489, 12.041], [3.939, 5.179, 12.979], [0.442, 2.291, 14.27], [8.481, 3.89, 18.07], [4.798, 6.772, 17.999], [0.651, 5.293, 16.253], [6.595, 9.916, 14.872], [1.579, 9.256, 18.029]]}, "notes_on_the_results": {"known_limit": "Where our DFT code holds a lanthanide's 4f shell in the core, it uses pslibrary's PAW files with an added f projector. That projector was set by agreement with VASP, so a repeat in VASP isn't wholly independent. "}, "run_times": ["melt and quench of 2 cells with the learned potential PET-MAD, 64 runs (165 atoms): 2,099 to 6,058 s each on 4 vCPUs (AMD EPYC, Intel Xeon).", "r²SCAN relaxation in our DFT code, 128 runs (165 atoms): 140 to 911 s each on 16 vCPUs (AMD EPYC, Intel Xeon).", "HSE06 single point in our DFT code, 4 runs (165 atoms): 481 to 736 s each on 16 vCPUs (AMD EPYC)."]}